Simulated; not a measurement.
{"reaction": "[B(tBu)3]2 → 2 B(tBu)3", "what": "Splitting the dimer of tris(tert-butyl)borane, in the gas", "ligands": {"tBu": "tert-butyl"}, "about": "Each species is calculated as one uncharged molecule in vacuum, in its lowest form found, whatever its form in a real solid, liquid or vapour. Molecules are chosen to fill series, and some have never been made.", "series": ["Splitting the dimer of M(tBu)3, in the gas", "Splitting the dimer of BZ3, in the gas"], "method": {"program": "The DFT code, in Gaussian basis sets, with all electrons and scalar relativity (X2C).", "structures": "Shapes, conformers and spins were searched with the learned potential OrbMol-v2. The lowest few of each spin were then relaxed in PBE0-D3(BJ), which also gave the harmonic vibrations. That used x2c-TZVPPall on C and H, and the energies' basis on other atoms.", "energies": "Single points on those structures, each with a search for lower electronic states, in x2c-TZVPPall (quadruple zeta from K on) with added diffuse functions, and with no counterpoise correction. Open shells are unrestricted, and so is a singlet where that lowers it. Each species has the spin that is lowest in ωB97M-V, which is the main method. ωB97M(2) is a double hybrid.", "thermal_terms": "An ideal gas at 1 bar, of rigid rotors with PBE0-D3(BJ)'s unscaled harmonic vibrations. The entropy of modes under about 100 cm⁻¹ is damped by Grimme's formula. Only one conformer counts, so entropies and free energies of floppy molecules are rough. All the methods share these terms, and the spin–orbit shift.", "charges_and_bond_orders": "Intrinsic charges and spin populations come from the DFT code's own form of intrinsic atomic orbitals, and bond orders are Wiberg–Mayer indices in similar orbitals.", "spin_orbit_coupling": "Only degenerate radicals' first-order lowering is counted, from their PBE0 orbitals, or for a free atom from the DFT code's built-in PBE atom."}, "check_against_measurements": "This reaction counts as unchecked, as the check had too few cases like it. On 20 measured enthalpies of splitting dimers (halides of Li, Na, K, Al, Ga, In, Sn and Fe, and Al2Me6), ωB97M-V is off by a mean of 5 kJ/mol (3.1%), and passes the marks that were set beforehand.", "check_of_the_search": "Of 139 random reactions that were searched again, with 2.5 times the effort and other random starts, 0 of 263 species and 2 of 32 saddles came out over 4 kJ/mol lower. The largest fall in a barrier was 41 kJ/mol (13%). The reaction enthalpies moved by a mean of 0.1 kJ/mol (0.04%). That leaves out 1 whose repeat hadn't ended.", "products_less_reactants": {"enthalpy_at_298_K_kJ_per_mol": {"ωB97M-V": 20.8, "PBE0-D3(BJ)": 19.6, "r²SCAN-D4": 15.6, "ωB97M(2)": 16.7}, "agreement": "The 4 values agree on its sign. They span 5 kJ/mol, or 25% of ωB97M-V's.", "its_parts_kJ_per_mol": {"ωB97M-V electronic energy": 26.4, "spin–orbit shift": 0.0, "PBE0-D3(BJ) zero-point energy": -2.4, "heating to 298 K": -3.2}, "PBE0-D3(BJ)_entropy_at_298_K_J_per_mol_K": 185, "ωB97M-V_Gibbs_energy_at_1_bar_kJ_per_mol": {"298 K": -34, "500 K": -76, "700 K": -118}, "D3(BJ)_dispersion's_part_of_PBE0's_value_kJ_per_mol": 28.5}, "ceilings_on_the_rate": {"method": "A rough ceiling, as no path was searched: the equilibrium constant, times the rate at which the two products would rejoin if every collision of hard spheres 5 Å across did so, and at most kT/h. A barrier to rejoining, a change of spin or the need to line up makes the real rate lower, perhaps by powers of ten. It's the forward rate alone, in the high-pressure limit, so a small molecule at a reactor's pressure can be far slower, and a surface far faster. The rates aren't checked against measurements, and an error of 10 kJ/mol changes one 8-fold at 300 °C. The methods share their entropies, whose error can be tenfold too, and isn't in the spread.", "200 °C": "In every method it's at the cap that kT/h sets, 10^13.0 per s, so the energies don't limit it.", "300 °C": "In every method it's at the cap that kT/h sets, 10^13.1 per s, so the energies don't limit it.", "400 °C": "In every method it's at the cap that kT/h sets, 10^13.1 per s, so the energies don't limit it."}, "species": [{"species": "[B(tBu)3]2", "name": "tris(tert-butyl)borane dimer", "formula": "C24H54B2", "spin": "singlet", "starts_relaxed": {"by the learned potential": 72, "by DFT, until clearly higher": 3}, "in_PBE0-D3(BJ)": {"bonds_to_the_centre": [{"ligand": "tBu", "count": 6, "distances_Å": {"B–C": 1.626}, "bond_order": 0.95, "relaxed_force_constant_N_per_m": 274, "ligand's_intrinsic_charge_e": -0.11}], "angles_degrees": {"C–B–C": [120]}, "distance_between_the_centres_Å": 5.41, "bond_order_between_the_centres": 0.0, "centre's_charge_e": {"intrinsic": 0.33, "Bader": 1.87}, "dipole_moment_D": 0.0, "highest_filled_level_eV": -7.47, "orbital_gap_eV": 6.7, "zero_point_energy_kJ_per_mol": 1951.8, "entropy_at_298_K_J_per_mol_K": 859, "strongest_harmonic_infrared_bands_[cm⁻¹,km/mol]": [[926, 147], [3036, 607], [3098, 296], [3107, 234], [3146, 134]], "atoms_Å": "B 0.000 0.000 0.000; C 2.550 -0.462 -0.893; C 1.387 0.517 -0.672; C 1.939 1.602 0.276; C 1.156 1.128 -2.066; H 2.344 -1.163 -1.703; H 3.430 0.115 -1.195; H 2.832 -1.033 -0.011; H 2.275 1.169 1.221; H 1.222 2.385 0.511; H 2.808 2.079 -0.190; H 2.125 1.372 -2.514; H 0.567 2.038 -2.059; H 0.669 0.415 -2.736; C 0.893 -1.415 1.899; C -0.065 -1.470 0.691; C -1.394 -2.003 1.249; C 0.394 -2.578 -0.274; H 0.504 -0.762 2.684; H 1.894 -1.068 1.649; H 0.990 -2.418 2.328; H -2.090 -2.274 0.455; H -1.902 -1.322 1.930; H -1.186 -2.919 1.810; H -0.201 -2.577 -1.191; H 1.439 -2.517 -0.552; H 0.240 -3.552 0.202; C -1.360 1.358 1.646; C -1.259 1.019 0.144; C -1.242 2.373 -0.581; C -2.576 0.373 -0.322; H -2.271 1.940 1.823; H -0.516 1.970 1.972; H -1.400 0.483 2.291; H -2.091 2.964 -0.221; H -0.347 2.967 -0.406; H -1.374 2.262 -1.657; H -3.370 1.126 -0.299; H -2.503 0.024 -1.355; H -2.902 -0.458 0.291; B -1.820 -1.914 -4.722; C -4.370 -1.452 -3.829; C -3.207 -2.432 -4.050; C -3.759 -3.517 -4.998; C -2.975 -3.042 -2.656; H -4.165 -0.752 -3.019; H -5.250 -2.030 -3.527; H -4.653 -0.882 -4.711; H -4.095 -3.084 -5.943; H -3.041 -4.300 -5.232; H -4.627 -3.994 -4.531; H -3.944 -3.286 -2.208; H -2.386 -3.951 -2.663; H -2.490 -2.328 -1.986; C -2.714 -0.500 -6.621; C -1.755 -0.444 -5.413; C -0.427 0.088 -5.972; C -2.215 0.664 -4.448; H -2.325 -1.153 -7.406; H -3.714 -0.847 -6.371; H -2.811 0.503 -7.050; H 0.270 0.360 -5.178; H 0.081 -0.592 -6.653; H -0.635 1.005 -6.533; H -1.619 0.664 -3.532; H -3.259 0.602 -4.169; H -2.062 1.638 -4.924; C -0.460 -3.272 -6.368; C -0.561 -2.932 -4.867; C -0.577 -4.287 -4.142; C 0.756 -2.286 -4.400; H 0.451 -3.854 -6.545; H -1.305 -3.884 -6.694; H -0.421 -2.397 -7.014; H 0.272 -4.877 -4.502; H -1.472 -4.881 -4.316; H -0.444 -4.175 -3.065; H 1.551 -3.039 -4.424; H 0.683 -1.937 -3.368; H 1.082 -1.455 -5.014"}}, {"species": "B(tBu)3", "name": "tris(tert-butyl)borane", "formula": "C12H27B", "spin": "singlet", "starts_relaxed": {"by the learned potential": 32, "by DFT, until clearly higher": 1}, "in_PBE0-D3(BJ)": {"bonds_to_the_centre": [{"ligand": "tBu", "count": 3, "distances_Å": {"B–C": 1.625}, "bond_order": 0.95, "relaxed_force_constant_N_per_m": 275, "ligand's_intrinsic_charge_e": -0.11}], "angles_degrees": {"C–B–C": [120]}, "centre's_charge_e": {"intrinsic": 0.33, "Bader": 1.87}, "dipole_moment_D": 0.1, "highest_filled_level_eV": -7.46, "orbital_gap_eV": 6.83, "zero_point_energy_kJ_per_mol": 974.7, "entropy_at_298_K_J_per_mol_K": 522, "strongest_harmonic_infrared_bands_[cm⁻¹,km/mol]": [[927, 94], [3035, 317], [3089, 62], [3104, 200], [3145, 78]], "atoms_Å": "B 0.000 0.000 0.000; C -1.456 2.273 0.466; C -0.310 1.334 0.875; C -0.669 0.844 2.293; C 0.916 2.263 0.949; H -2.413 1.778 0.317; H -1.217 2.837 -0.436; H -1.598 3.006 1.267; H -0.756 1.706 2.962; H -1.632 0.327 2.300; H 0.068 0.169 2.722; H 1.746 1.850 1.509; H 1.278 2.527 -0.049; H 0.625 3.197 1.440; C 2.326 -0.439 1.379; C 1.273 -0.937 0.377; C 0.690 -2.222 1.001; C 2.099 -1.303 -0.870; H 2.996 -1.273 1.614; H 2.946 0.352 0.957; H 1.918 -0.085 2.324; H -0.072 -2.699 0.389; H 1.496 -2.948 1.151; H 0.248 -2.020 1.980; H 3.007 -1.827 -0.555; H 1.580 -1.951 -1.566; H 2.420 -0.409 -1.413; C -1.375 0.635 -2.137; C -1.057 -0.489 -1.133; C -0.726 -1.694 -2.026; C -2.344 -0.881 -0.378; H -0.464 1.029 -2.597; H -1.989 0.226 -2.946; H -1.921 1.466 -1.708; H -0.426 -2.589 -1.484; H 0.051 -1.459 -2.755; H -1.624 -1.954 -2.597; H -2.710 -0.108 0.294; H -3.138 -1.091 -1.103; H -2.195 -1.788 0.212"}}], "notes_on_the_results": {"remarks": ["The lowest dimer found is a loose pair, with no bonded bridge."]}, "run_times": ["search over shapes, conformers and spins, with the learned potential OrbMol-v2, 2 runs (40 to 80 atoms): 194 to 2,112 s each on 4 vCPUs (AMD EPYC).", "PBE0-D3(BJ) relaxations and vibrations, in the DFT code (80 atoms): 64 s on one H200.", "single points in four functionals, with PBE0's charges and bond orders, in the DFT code (80 atoms): 45 s on one H200.", "PBE0-D3(BJ) relaxations and vibrations, in the DFT code (40 atoms): 209 s on 16 vCPUs (AMD EPYC).", "single points in four functionals, with PBE0's charges and bond orders, in the DFT code (40 atoms): 225 s on 16 vCPUs (AMD EPYC)."]}